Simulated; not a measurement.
{"formula": "Mn2Pd8Zn", "space_group": "C2/m", "property": "orbital make-up of the electronic states", "method": {"name": "r²SCAN, with Löwdin's projections of the states", "program": "our DFT code", "known_error": "In our tests on 61 crystals, our DFT code and VASP agreed within 0.05 eV on a centre and 1 point on a share nine times in ten, but another choice of orbitals often changes a share by 10 to 60% of itself, and typically moves a centre by 0.1 eV, or by 0.3 for an early metal's d and 0.7 for a metal's p."}, "notes": ["Our DFT code projects the states on free atoms' orbitals, made orthogonal by Löwdin's method, and our own script averages over energy, so counts and shares are approximate.", "A shell's centre is the mean energy of the middle 80% of its filled states, over all its element's atoms, and its marks are the means around their 10% and 90% points. Its count includes its share of the bonds, so a formally empty shell has one too.", "In our tests against measurement (in arXiv:1505.05245 and arXiv:2007.11150), r²SCAN put the d states of Zn and Cd 1.6 to 3.2 eV too high.", "Energies are from the Fermi level, and states are counted down to −12 eV, or −17 for Zn 3d. A shell may have gaps between its marks, so its centre is a mean and needn't be a level. Weight in a distant band can pull a mark far out, and the centre too.", "Densities of states are of both spins, and are converged to about 5%, except beside narrow peaks and in dips. Those at the Fermi level are averaged over about 0.1 eV, so beside a steep edge they take in its tail.", "The rest of the states lies in shells that aren't named, such as most elements' outer s, or in no orbital, as between the atoms. Most metals' empty p shells aren't projected on, so their neighbours' counts and shares take in part of that weight.", "The remaining notes are on the crystal's structure and ground state.", "r²SCAN can give a metal moments that are too large, or that the real one lacks, and can choose the wrong order."], "structure": {"cell": {"a": 13.848, "b": 3.977, "c": 6.117, "beta": 105.58}, "sites": [["Mn", "4i", 0.2757, 0, 0.3537], ["Pd", "4i", 0.0951, 0, 0.4556], ["Pd", "4i", 0.1784, 0, 0.9139], ["Pd", "4i", 0.3581, 0, 0.8081], ["Pd", "4i", 0.4569, 0, 0.2686], ["Zn", "2a", 0, 0, 0]], "relaxed_in": "r²SCAN", "starting_structure": "a calculated one from the Alexandria database"}, "values": {"filled_shells": {"Mn 3d": {"electrons_per_atom": 5.4, "centre_eV": -3.09, "lower_mark_eV": -4.7, "upper_mark_eV": -1.2}, "Pd 4d": {"electrons_per_atom": 9.4, "centre_eV": -2.61, "lower_mark_eV": -4.6, "upper_mark_eV": -0.7}, "Zn 3d": {"electrons_per_atom": 10.0, "centre_eV": -6.97, "lower_mark_eV": -7.0, "upper_mark_eV": -6.4}}, "states_at_the_fermi_level_per_eV_per_atom": 0.48, "mean_states_per_eV_per_atom_in_ranges_from_the_fermi_level": {"−1.5 to 0 eV": 1.41, "−0.3 to 0 eV": 0.83, "0 to 0.3 eV": 0.3, "0 to 1.5 eV": 0.36}, "shares_at_the_fermi_level_percent": {"Pd 4d": 77, "Mn 3d": 5, "the rest": 19}, "states_at_the_fermi_level_per_eV_per_atom_of_its_element": {"Mn 3d": 0.12, "Pd 4d": 0.51, "Zn 3d": 0.005}}, "ground_state": {"method": "r²SCAN", "program": "our DFT code", "energy_above_hull_meV_per_atom": 24, "magnetic_order": "antiferromagnetic"}, "notes_on_the_results": {"notes": ["Within 1.5 eV of the Fermi level the density of states, per eV and atom and averaged over about 0.1 eV, is highest (1.87) at −1.20 eV. Within 1.5 eV of the Fermi level it is lowest (0.26) at +0.20 eV."]}, "run_times": {"this_property": ["Our DFT code, r²SCAN single point with density of states (11 atoms, 486 k-points, 3,179-point k-mesh for the density of states, spin-polarised): 5.8 min on 16 vCPUs (AMD EPYC)."]}}